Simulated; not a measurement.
{"formula": "Ba2RuN3", "space_group": "Cmce", "property": "relaxed structure and formation energy", "method": {"name": "r²SCAN", "program": "dft", "known_error": "On compounds other than oxides and halides in our tests, it missed measured formation enthalpies by 0.06 eV per atom and volumes by 1.6% on average. Its competing phases and elements may have used any of our builds. Put on one zero, their energies agreed within 0.13 meV per atom in nine of ten, but about one magnetic run in fifty ended in another state."}, "notes": ["The hull is built from a list of measured and predicted phases of these elements, in the same method. Most of those were relaxed by a learned potential and then loosely by DFT, which in a few left the potential's cell as it was.", "In our tests the cohesive energies of 22 transition metals missed by 0.4 eV per atom on average, and a compound carries its elements' errors in proportion.", "The states at the Fermi level are averaged over about 0.1 eV.", "A label such as Ba1 counts that element's sites, in the structure's order.", "The formation energy is relative to bcc Ba, hcp Ru and N₂ molecules.", "Our list of phases has no other structure of this formula, so none was compared.", "The relaxed crystal is itself among the listed phases, one from the Materials Project."], "caution": "Some of these results are doubtful; see the notes after them.", "values": {"formation_energy_eV_per_atom": -0.531, "energy_above_hull_meV_per_atom": 72, "cohesive_energy_eV_per_atom": 4.65, "band_gap_eV": 0.0, "states_at_fermi_level_per_eV_per_atom": 0.45, "unenhanced_sommerfeld_coefficient_mJ_per_K2_per_mol_of_atoms": 1.05, "density_g_per_cm3": 6.1, "volume_Å3_per_atom": 18.94, "magnetic_order": "ferromagnetic", "kind_of_order_is_decided_in_this_method": true, "net_moment_μB_per_formula_unit": 0.75, "dimensions_of_bonding": 3, "is_polar": false, "nearest_neighbours_Å": {"Ru–N": 1.86, "Ba–N": 2.73}, "neighbours": {"Ba1": "7 N at 2.73 to 3.18 Å", "Ba2": "7 N at 2.73 to 3.01 Å", "Ru": "4 N (1 at 1.86 and 3 at 1.88 Å) [RuN₄ tetrahedron, angles 104 to 115°]", "N1": "2 Ru at 1.88 Å (162° apart) and 4 Ba (2 at 2.87 and 2 at 3.18 Å)", "N2": "1 Ru at 1.88 Å and 5 Ba at 2.73 to 3.00 Å", "N3": "1 Ru at 1.86 Å and 5 Ba at 2.73 to 3.01 Å"}, "shortest_distances_of_other_pairs_Å": {"Ba–Ru": 3.32, "Ba–Ba": 3.59, "Ru–Ru": 3.72}, "lowest_mixture_of_other_formulas": [{"formula": "BaN2", "space_group": "C2/c", "share_of_atoms": 0.5, "formation_energy_eV_per_atom": -0.68, "structure_is_from": "the Materials Project"}, {"formula": "Ba3RuN3", "space_group": "P6_3/m", "share_of_atoms": 0.389, "formation_energy_eV_per_atom": -0.677, "structure_is_from": "the Materials Project"}, {"formula": "Ru", "share_of_atoms": 0.111}], "energy_above_that_mixture_meV_per_atom": 72}, "structure": {"cell": {"a": 5.94, "b": 11.766, "c": 13.012}, "sites": [["Ba", "8f", 0, 0.0628, 0.139], ["Ba", "8f", 0, 0.1389, 0.5811], ["Ru", "8f", 0, 0.2421, 0.3359], ["N", "8e", 0.25, 0.2675, 0.25], ["N", "8f", 0, 0.0864, 0.3687], ["N", "8f", 0, 0.1609, 0.949]], "relaxed_in": "r²SCAN", "before_relaxation": {"source": "a calculated one from the Materials Project", "space_group": "Cmce", "cell": {"a": 5.998, "b": 11.933, "c": 13.137}, "sites": [["Ba", "8f", 0, 0.0637, 0.1371], ["Ba", "8f", 0, 0.1395, 0.5806], ["Ru", "8f", 0, 0.2388, 0.3354], ["N", "8e", 0.25, 0.261, 0.25], ["N", "8f", 0, 0.0833, 0.3707], ["N", "8f", 0, 0.1618, 0.948]]}}, "notes_on_the_results": {"notes": ["DFT reaches this structure both by itself and after a learned potential has taken the relaxation's first steps. No distortion of lower symmetry was looked for, except any that an order of spins or orbitals brings, so the crystal may be unstable against one.", "Through its 7 N, Ba1 shares faces with 3 Ba and 1 Ru, edges with 5 Ba and 2 Ru, and corners with 7 Ba and 2 Ru. Through its 7 N, Ba2 shares a face with 1 Ba, edges with 7 Ba and 4 Ru, and corners with 9 Ba and 1 Ru. Through its 4 N, Ru shares a face with 1 Ba, edges with 6 Ba, and corners with 3 Ba and 2 Ru (Ru–N–Ru 162°).", "DFT often gives a metal weak moments that the real one lacks, so this one's may not be real."]}, "run_times": {"relaxation_and_ground_state": ["The learned potential PET-MAD, first guess at the structure, which DFT may not use (24 atoms): 14 s on 4 vCPUs (AMD EPYC).", "r²SCAN single point, 2 runs (24 atoms, 24 k-points, spin-polarised): 20 to 21 s each on 4 vCPUs (AMD EPYC).", "r²SCAN single point, 19 runs: from 12 s (24 atoms, 147 k-points, light settings) to 77 s (96 atoms, 36 k-points, spin-polarised, light settings) on 16 vCPUs (AMD EPYC), summing to 12 min.", "r²SCAN relaxation, 6 runs (spin-polarised): from 22 s (24 atoms, 30 k-points, 5 steps) to 4.8 min (96 atoms, 36 k-points, 5 steps) on 16 vCPUs (AMD EPYC), summing to 14 min.", "r²SCAN single point with band energies (24 atoms, 288 k-points, bands at 122 k-points, spin-polarised): 88 s on 16 vCPUs (AMD EPYC).", "Together these used 7.2 vCPU-hours."]}}